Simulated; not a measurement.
{"formula": "YZr4O9", "space_group": "P1", "property": "band gap and magnetic moments under pressure", "method": {"name": "r²SCAN, from cells of slightly less and more volume with the shape and atoms relaxed, at 0 K", "program": "dft", "known_error": "In our tests of r²SCAN on nine mostly stiff crystals without moments, the gap's dE/d ln V was on average 1.0 eV from the measured one and its dE/dP 7 meV per GPa, though a soft crystal's error per GPa can be many times that, and those tests say nothing of a magnet's slopes."}, "notes": ["The remaining notes are on the crystal's structure and ground state.", "r²SCAN can choose the wrong magnetic order, or give one to a crystal that really has none."], "caution": "The crystal's structure or ground state is in some doubt; see the notes after the results.", "structure": {"cell": {"a": 5.193, "b": 6.144, "c": 6.252, "alpha": 80.55, "beta": 69.04, "gamma": 67.4}, "sites": [["Y", "1a", 0, 0, 0], ["Zr", "1a", 0.2536, 0.4237, 0.2126], ["Zr", "1a", 0.3607, 0.8475, 0.4292], ["Zr", "1a", 0.6423, 0.2449, 0.5503], ["Zr", "1a", 0.7587, 0.6566, 0.7957], ["O", "1a", 0.0544, 0.1662, 0.2788], ["O", "1a", 0.2235, 0.4902, 0.548], ["O", "1a", 0.3895, 0.7348, 0.1248], ["O", "1a", 0.4248, 0.9717, 0.7242], ["O", "1a", 0.5731, 0.0855, 0.2925], ["O", "1a", 0.6477, 0.3435, 0.8847], ["O", "1a", 0.7289, 0.5792, 0.4826], ["O", "1a", 0.9488, 0.935, 0.6652], ["O", "1a", 0.9968, 0.6279, 0.0086]], "relaxed_in": "r²SCAN", "starting_structure": "a calculated one from the Materials Project"}, "values": {"gap_slope_with_pressure_meV_per_GPa": -10.3, "gap_slope_with_log_volume_eV": 1.94, "least_direct_gap_slope_with_log_volume_eV": 2.97, "log_moment_slope_with_log_volume": 0.13, "hydrostatic_bulk_modulus_GPa": 188}, "ground_state": {"method": "r²SCAN", "program": "dft", "energy_above_hull_meV_per_atom": 83, "band_gap_eV": 0.37, "magnetic_order": "ferromagnetic", "kind_of_order_is_decided_in_this_method": false}, "notes_on_the_results": {"notes": ["With 1% less and more volume (steps of 0.01 in ln V), and the shape and atoms relaxed, in the same magnetic order, the pressure changes by +1.94 and −1.82 GPa, which is a bulk modulus of 188 GPa. Each 1% of volume changes a by 0.31%, b by 0.46% and c by 0.20%, and the angles too.", "The r²SCAN gap changes by −19 meV when squeezed and by +19 meV when stretched, so dE/d ln V is 1.94 eV and dE/dP is −10.3 meV per GPa.", "The least direct gap changes by −28 meV when squeezed and by +31 meV when stretched, so its dE/d ln V is 2.97 eV and its dE/dP is −15.8 meV per GPa.", "The integral of the spin density's size, which is 0.08 μB per atom, changes by −0.14% when squeezed and by +0.13% when stretched, so d ln m/d ln V is 0.13. The net moment doesn't change.", "The remaining notes are on the crystal's structure and ground state.", "The magnetic order is undecided, since the lowest states are too close to rank with confidence.", "The gap depends on the order: in r²SCAN and on the same k-points, another state, with opposed spins and no net moment, has a gap that is 0.12 eV wider.", "In r²SCAN, a gap as narrow as this crystal's is often half the real one, or less."]}, "run_times": {"this_property": ["r²SCAN relaxation in a fixed cell, 11 runs (14 atoms, 252 k-points, spin-polarised): from 60 s (3 steps) to 2.4 min (7 steps) on 16 vCPUs (AMD EPYC), summing to 17 min.", "r²SCAN single point with band energies, 3 runs (14 atoms, 252 k-points, spin-polarised): from 36 s (bands at 108 k-points) to 40 s (bands at 109 k-points) on 16 vCPUs (AMD EPYC), summing to 1.9 min.", "Together these used 5.0 vCPU-hours."]}}